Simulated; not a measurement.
{"stack_from_the_bottom_up": "RuAl(110) | 4 atomic planes of Ru(0001) | RuAl(110)", "subject": "The electrical resistance and the adhesion of a thin crystalline layer between two conductors, as at the floor of a via in a chip's wiring.", "series": ["Conductors on both sides of 4 atomic planes of Ru(0001) (what changes is the conductor, and with it the match of the lattices)", "Liners between two crystals of RuAl(110) (what changes is the liner, which is one sheet, a film of about 1 nm, or a few such films)"], "method": {"structure": "Plane-wave PAW r²SCAN in our DFT code, at 0 K, with a smooth cutoff centred on 450 eV and no spin–orbit coupling. The slab has 140 atoms and 63 Å², with vacuum beyond it and a dipole correction. Its crystals share one plane lattice, at which each bulk was relaxed along the normal. Each lead's outer planes keep that bulk's spacing, and the upper ones move as one block. The rest was relaxed with 14 k-points in the plane and 0.2 eV of Gaussian smearing, without spin.", "search": "The learned potentials PET-MAD-XS and PET-MAD proposed forms, in 360 relaxations and short anneals. Those varied each crystal's translation and twin, and the number of each lead's atoms at its face (by whole formula units), which come from or go to its bulk. 2 of 2 independent searches ended within 0.01 J/m² of PET-MAD's lowest. r²SCAN relaxed 3 forms, and the lowest that kept both leads' crystals whole is given. The faces, their terminations and orientation, and the repeat were chosen, and not searched. The interfaces were kept sharp, so mixing and reaction weren't tried.", "resistance": "Landauer transmission at zero bias between two semi-infinite perfect crystals, from plane-wave PAW DFT in our DFT code, in r²SCAN, PBEsol and LAK (the meta-GGA of Lebeda, Aschebrock and Kümmel), all on one structure. The junction's potential comes from a slab of 240 atoms, with about 15 Å or more of each crystal, k-points that span 38 Å or more, a Gaussian smearing of 0.1 eV and no search for lower electronic states. Each crystal's potential comes from a bulk run of its own. The plane waves fade out smoothly around 450 eV in r²SCAN, 360 eV in PBEsol and 570 eV in LAK. The conductance per area, G, is averaged over the electrons' energies at 300 K, with the atoms at rest, and is summed over 74 inequivalent k-points in r²SCAN, on a fixed mesh of 18×8. With G₁ and G₂ the perfect crystals' ballistic conductances, the specific resistance is 1/G − (1/G₁ + 1/G₂)/2, a formula that takes the arriving electrons' directions to be randomised. 1 fΩ m² is 10⁻¹⁵ Ω m².", "adhesion": "The work of adhesion parts two materials. A bare lead is left with a perfect, pure face, for which any atoms come from or go to its bulk, and a film stays on its other side. The stack has the same layers from both ends, so only its upper side was parted. Each half keeps the stack's plane lattice, and was shaken and relaxed by r²SCAN, with no search for reconstructions. The energies are single points with 28 k-points and 0.15 eV of smearing, extrapolated to none, each with a search for lower electronic states, which tries other magnetic orders in r²SCAN only. PBEsol and RPBE use r²SCAN's structures, scaled evenly to their own mean volume of the two leads."}, "checks_and_errors": {"resistance": "This method missed its lab check. On sharp joins of 27 pairs of elemental metals, the main method differed from the resistances measured in cold, mostly sputtered multilayers by a factor of 1.8 on average, with 16 too high, and several off by over threefold. A magnet counted by a quarter of the sum of its two spins' resistances. Without the 4 pairs that mix most in those samples the mean factor was 1.6. Where two pairs' measurements differ by over 75%, it ordered them rightly 83% of the time. Through a layer of h-BN it was many orders of magnitude under the one measurement, whose transferred sheet may not have been in clean contact. We found no usable measurement for a conducting liner, a residue or a compound's join. As a second code, SIESTA with TBtrans repeated 88 of our smaller junctions in PBEsol, on the same structures and by the same formula. Of those, 53 had a liner or residue, and 81 were drawn at random. It gave no result on 2 more. It hadn't finished 2 more. Our DFT code's whole resistance differed from SIESTA's by a median 1.9%, and by at most 17%.", "adhesion": "Works of adhesion missed our lab check, on 12 similar pairs, nearly all with Cu. Clean cells at 0 K differed from the measurements, most of which were made hot, by 99% of their size on average (10 too high).", "our_tests_of_these_stacks": "In 12 stacks, longer leads with refined k-points moved the resistance by under 4%, but by 9% through graphene. In eight, denser k-points moved the work by under 1%. Relaxing 4 Å more of each lead moved the work by up to 3%, and the resistance by up to 4% in six joins and by 5, 9 and 21% through three crystalline films. In 11 such stacks drawn at random, a search of twice the effort from another seed found a form over 0.01 J/m² lower once, by 0.08 J/m². The match matters more: Mo(001) | TiN(001) | Mo(001) had about three times the resistance and twice the adhesion with Mo[100] along TiN[110], atom for atom, as with their cube axes aligned, at 8:9 cells. ", "limits": "The film has no vacancies or grain boundaries, and its atoms are at rest, so it lacks a real film's own resistivity, and its resistance needn't rise with its thickness. A real liner is often amorphous, off its formula or oxidised. A small repeat has no widely spaced misfit dislocations, and fixes the crystals' orientation and strain."}, "layers_in_r²SCAN": {"lower RuAl": {"crystal": "CsCl type", "surface_cells": 5, "principal_strains_in_the_plane_percent": [1.7, -1.4], "strain_along_the_normal_percent": -0.1}, "Ru": {"crystal": "hcp", "surface_cells": 10, "principal_strains_in_the_plane_percent": [2.9, -3.2], "height_from_its_lowest_atom_to_its_highest_A": 6.56, "mean_and_largest_distance_of_an_atom_from_its_crystal's_site_A": [0.07, 0.14], "least_angle_between_its_closest_rows_and_those_of_the_crystal_below_deg": 0}, "upper RuAl": {"crystal": "CsCl type", "surface_cells": 5, "principal_strains_in_the_plane_percent": [1.7, -1.4], "strain_along_the_normal_percent": -0.1, "least_angle_between_its_closest_rows_and_those_of_the_crystal_below_deg": 0}, "atoms_added_to_the_lower_and_the_upper_lead's_perfect_face": [0, 0]}, "resistance": {"by_method": {"r²SCAN": {"specific_resistance_fOhm_m2": 2.09, "conductance_per_fOhm_m2": 0.3545, "perfect_crystal's_ballistic_conductance_per_fOhm_m2": 1.37, "percent_of_channels_reflected": 74.0, "change_in_the_resistance_on_every_other_k_point_percent": -1.4}, "PBEsol": {"specific_resistance_fOhm_m2": 2.0, "conductance_per_fOhm_m2": 0.3665, "perfect_crystal's_ballistic_conductance_per_fOhm_m2": 1.37, "percent_of_channels_reflected": 73.2, "change_in_the_resistance_on_every_other_k_point_percent": -1.2}, "LAK": {"specific_resistance_fOhm_m2": 2.2, "conductance_per_fOhm_m2": 0.3408, "perfect_crystal's_ballistic_conductance_per_fOhm_m2": 1.36, "percent_of_channels_reflected": 74.9, "change_in_the_resistance_on_every_other_k_point_percent": -0.4}}, "range_across_methods_as_percent_of_their_mean": 9.6, "what_it_adds_to_a_via_of_10_by_10_nm_in_r²SCAN_ohm": 20.9}, "adhesion": {"Ru | upper RuAl": {"work_of_adhesion_J_m2": {"r²SCAN": 4.62, "PBEsol": 4.91, "RPBE": 3.9}, "work_functions_of_the_parted_faces_in_r²SCAN_eV": {"lower half": 5.03, "upper half": 4.78}}}, "with_copper_for_comparison": {"Cu(111) | 4 atomic planes of Ru(0001) | Cu(111)": {"specific_resistance_fOhm_m2": {"r²SCAN": 1.09, "PBEsol": 1.11, "LAK": 1.06}, "work_of_adhesion_J_m2": {"r²SCAN": 3.29, "PBEsol": 3.53, "RPBE": 2.54}}}, "bonds_and_charges_in_r²SCAN": {"lower RuAl | Ru": {"spacing_of_the_two_first_layers_A": 2.23, "their_ranges_of_heights_A": [0.15, 0.21], "pairs_of_the_two_materials": {"Al-Ru": {"shortest_A": 2.63, "within_3.19_A": {"per_nm2": 22.2, "mean_A": 2.77}}, "Ru-Ru": {"shortest_A": 2.55, "within_3.48_A": {"per_nm2": 28.5, "mean_A": 2.82}}}, "atoms_at_the_interface": {"lower RuAl": {"Al": {"atoms": 5, "mean_bader_charge_e": 2.07, "mean_hirshfeld_moment_muB": 0.0}, "Ru": {"atoms": 5, "mean_bader_charge_e": -1.53, "mean_hirshfeld_moment_muB": 0.01}}, "Ru": {"Ru": {"atoms": 10, "mean_bader_charge_e": -0.22, "mean_hirshfeld_moment_muB": 0.0}}}}, "Ru | upper RuAl": {"spacing_of_the_two_first_layers_A": 2.23, "their_ranges_of_heights_A": [0.21, 0.14], "pairs_of_the_two_materials": {"Ru-Al": {"shortest_A": 2.61, "within_3.19_A": {"per_nm2": 23.8, "mean_A": 2.79}}, "Ru-Ru": {"shortest_A": 2.54, "within_3.48_A": {"per_nm2": 26.9, "mean_A": 2.79}}}, "atoms_at_the_interface": {"Ru": {"Ru": {"atoms": 10, "mean_bader_charge_e": -0.22, "mean_hirshfeld_moment_muB": 0.0}}, "upper RuAl": {"Ru": {"atoms": 5, "mean_bader_charge_e": -1.53, "mean_hirshfeld_moment_muB": 0.01}, "Al": {"atoms": 5, "mean_bader_charge_e": 2.07, "mean_hirshfeld_moment_muB": 0.0}}}}, "the leads' deeper relaxed planes": {"lower RuAl": {"Al": {"atoms": 10, "mean_bader_charge_e": 2.11, "mean_hirshfeld_moment_muB": 0.0}, "Ru": {"atoms": 10, "mean_bader_charge_e": -2.19, "mean_hirshfeld_moment_muB": 0.0}}, "upper RuAl": {"Ru": {"atoms": 10, "mean_bader_charge_e": -2.19, "mean_hirshfeld_moment_muB": 0.0}, "Al": {"atoms": 10, "mean_bader_charge_e": 2.11, "mean_hirshfeld_moment_muB": 0.0}}}, "net_bader_charge_e_per_nm2": {"lower RuAl": 3.2, "Ru": -6.4, "upper RuAl": 3.2}}, "notes": ["r²SCAN found moments of up to 0.4 μB in the stack, 0.4 μB in the lower half and 0.4 μB in the upper half, counting the slab's far faces. The other methods' single points lost them, so those moments may be an artefact of r²SCAN."], "structure": {"about": "The relaxed slab. Its first 20 atoms and its next 20 are perfect crystal, which the lower and the upper lead continue.", "cell_A": [[5.2473, 0.0, 0.0], [1.5989, 12.022, 0.0], [0.0, 0.0, 41.0]], "atoms_A": [["Al", 2.534, 7.213, 8.607], ["Al", 6.002, 9.618, 8.607], ["Al", 2.624, 0.0, 8.607], ["Al", 0.845, 2.404, 8.607], ["Al", 4.313, 4.809, 8.607], ["Ru", 5.157, 7.213, 8.607], ["Ru", 3.378, 9.618, 8.607], ["Ru", 0.0, 0.0, 8.607], ["Ru", 3.468, 2.404, 8.607], ["Ru", 1.689, 4.809, 8.607], ["Al", 0.799, 6.011, 6.5], ["Al", 4.268, 8.415, 6.5], ["Al", 2.488, 10.82, 6.5], ["Al", 4.358, 1.202, 6.5], ["Al", 2.579, 3.607, 6.5], ["Ru", 3.423, 6.011, 6.5], ["Ru", 1.644, 8.415, 6.5], ["Ru", 5.112, 10.82, 6.5], ["Ru", 1.734, 1.202, 6.5], ["Ru", 5.202, 3.607, 6.5], ["Ru", 2.049, 11.101, 32.07], ["Ru", 3.919, 1.484, 32.07], ["Ru", 2.14, 3.888, 32.07], ["Ru", 5.608, 6.292, 32.07], ["Ru", 3.829, 8.697, 32.07], ["Al", 4.673, 11.101, 32.07], ["Al", 1.295, 1.484, 32.07], ["Al", 4.763, 3.888, 32.07], ["Al", 2.984, 6.292, 32.07], ["Al", 1.205, 8.697, 32.07], ["Ru", 2.185, 0.281, 34.177], ["Ru", 0.406, 2.686, 34.177], ["Ru", 3.874, 5.09, 34.177], ["Ru", 2.095, 7.495, 34.177], ["Ru", 5.563, 9.899, 34.177], ["Al", 4.808, 0.281, 34.177], ["Al", 3.029, 2.686, 34.177], ["Al", 1.25, 5.09, 34.177], ["Al", 4.718, 7.495, 34.177], ["Al", 2.939, 9.899, 34.177], ["Al", 2.473, 10.833, 14.873], ["Al", 4.396, 1.186, 14.864], ["Al", 2.652, 3.579, 14.903], ["Al", 6.01, 6.011, 14.911], ["Al", 4.192, 8.44, 14.914], ["Ru", 5.095, 10.843, 14.961], ["Ru", 1.785, 1.169, 14.949], ["Ru", 5.292, 3.539, 14.936], ["Ru", 3.378, 6.032, 15.009], ["Ru", 1.555, 8.479, 14.966], ["Al", 5.986, 9.626, 12.769], ["Al", 2.632, -0.003, 12.759], ["Al", 0.869, 2.388, 12.766], ["Al", 4.302, 4.817, 12.826], ["Al", 2.517, 7.212, 12.816], ["Ru", 3.37, 9.619, 12.828], ["Ru", 0.008, -0.003, 12.808], ["Ru", 3.483, 2.402, 12.819], ["Ru", 1.678, 4.803, 12.844], ["Ru", 5.144, 7.22, 12.847], ["Al", 4.264, 8.415, 10.711], ["Al", 2.488, 10.817, 10.701], ["Al", 4.364, 1.203, 10.7], ["Al", 2.578, 3.608, 10.711], ["Al", 0.796, 6.013, 10.72], ["Ru", 1.642, 8.407, 10.7], ["Ru", 5.113, 10.818, 10.687], ["Ru", 1.74, 1.204, 10.686], ["Ru", 5.2, 3.617, 10.702], ["Ru", 3.42, 6.01, 10.709], ["Ru", 2.89, 9.544, 17.15], ["Ru", 5.507, 9.509, 17.124], ["Ru", 1.547, 7.167, 17.187], ["Ru", 4.145, 7.126, 17.263], ["Ru", 5.296, 4.763, 17.194], ["Ru", 2.724, 4.813, 17.269], ["Ru", 3.939, 2.437, 17.129], ["Ru", 1.254, 2.405, 17.12], ["Ru", 4.173, 11.962, 17.117], ["Ru", 6.832, 12.004, 17.058], ["Ru", 1.548, 8.747, 19.307], ["Ru", 4.181, 8.759, 19.276], ["Ru", 5.446, 6.36, 19.331], ["Ru", 2.806, 6.362, 19.36], ["Ru", 4.03, 3.945, 19.307], ["Ru", 1.4, 3.935, 19.297], ["Ru", 2.644, 1.505, 19.244], ["Ru", 5.264, 1.536, 19.217], ["Ru", 2.889, 11.156, 19.198], ["Ru", 5.516, 11.122, 19.248], ["Ru", 2.84, 9.554, 21.439], ["Ru", 5.468, 9.571, 21.393], ["Ru", 1.502, 7.19, 21.438], ["Ru", 4.131, 7.151, 21.483], ["Ru", 5.384, 4.751, 21.43], ["Ru", 2.763, 4.771, 21.415], ["Ru", 3.988, 2.344, 21.358], ["Ru", 1.365, 2.335, 21.333], ["Ru", 4.199, 11.946, 21.327], ["Ru", 6.806, 11.948, 21.352], ["Ru", 1.52, 8.803, 23.557], ["Ru", 4.125, 8.734, 23.576], ["Ru", 5.451, 6.292, 23.615], ["Ru", 2.873, 6.3, 23.559], ["Ru", 4.147, 3.896, 23.553], ["Ru", 1.455, 3.837, 23.477], ["Ru", 2.652, 1.485, 23.406], ["Ru", 5.315, 1.546, 23.426], ["Ru", 2.859, 11.196, 23.446], ["Ru", 5.47, 11.163, 23.524], ["Ru", 2.09, 7.49, 25.709], ["Ru", 5.624, 9.849, 25.72], ["Ru", 2.28, 0.225, 25.675], ["Ru", 5.574, 2.745, 25.716], ["Ru", 3.813, 5.143, 25.745], ["Al", 4.719, 7.493, 25.819], ["Al", 2.99, 9.874, 25.772], ["Al", 4.887, 0.271, 25.758], ["Al", 2.964, 2.709, 25.766], ["Al", 1.205, 5.112, 25.793], ["Ru", 3.83, 8.7, 27.858], ["Ru", 2.063, 11.093, 27.834], ["Ru", 3.927, 1.485, 27.829], ["Ru", 2.129, 3.894, 27.847], ["Ru", 5.6, 6.292, 27.867], ["Al", 1.214, 8.687, 27.912], ["Al", 4.692, 11.1, 27.882], ["Al", 1.306, 1.477, 27.84], ["Al", 4.744, 3.895, 27.896], ["Al", 2.969, 6.306, 27.919], ["Ru", 5.564, 9.905, 29.982], ["Ru", 2.186, 0.287, 29.969], ["Ru", 0.409, 2.677, 29.971], ["Ru", 3.87, 5.085, 29.986], ["Ru", 2.091, 7.496, 29.993], ["Al", 2.942, 9.901, 29.971], ["Al", 4.811, 0.28, 29.957], ["Al", 3.03, 2.684, 29.96], ["Al", 1.245, 5.089, 29.975], ["Al", 4.716, 7.496, 29.976]]}, "run_times": ["r²SCAN relaxation of a bulk crystal, in our DFT code (2 atoms): 8 s on 16 vCPUs (AMD EPYC).", "r²SCAN relaxation of a bulk crystal, in our DFT code (2 atoms): 7 s on 8 vCPUs (AMD EPYC).", "r²SCAN relaxation of the bulk crystals on their common plane lattice, in our DFT code (2 atoms): 100 s on 16 vCPUs (AMD EPYC).", "search for the stack's forms with the learned potentials PET-MAD-XS and PET-MAD, 2 runs (140 atoms): 864 to 884 s each on 16 vCPUs (AMD EPYC).", "r²SCAN relaxation of the stack, in our DFT code, 3 runs (140 atoms): 26 to 33 s each on one H200.", "r²SCAN single point, in our DFT code, 4 runs (50 to 140 atoms): 38 to 97 s each on one H200.", "r²SCAN relaxation of one of the parted halves, in our DFT code, 3 runs (50 to 90 atoms): 11 to 17 s each on one H200.", "PBEsol relaxation of a bulk crystal, in our DFT code (2 atoms): 9 s on 16 vCPUs (AMD EPYC).", "PBEsol single point, in our DFT code, 3 runs (50 to 140 atoms): 16 to 24 s each on one H200.", "RPBE relaxation of a bulk crystal, in our DFT code (2 atoms): 11 s on 16 vCPUs (AMD EPYC).", "RPBE single point, in our DFT code, 3 runs (50 to 140 atoms): 17 to 24 s each on one H200.", "r²SCAN transmission in our DFT code (240 atoms): 78 s on one H200.", "PBEsol transmission in our DFT code (240 atoms): 63 s on one H200.", "LAK transmission in our DFT code (240 atoms): 112 s on one H200."]}